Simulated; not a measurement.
{"property": "capture of carriers at a defect's level", "host": "crystalline InGaZnO₄, with Ga and Zn ordered in rows", "formula": "InGaZnO4", "space_group": "P2/m", "defect": "N on a site of O next to a vacancy of Ga", "symbol": "N_O–v_Ga", "level": "(-1/-2)", "method": "Every value is calculated by DFT, and not measured, in our plane-wave PAW DFT code. Each is under its method's name: the screened hybrid HSE06; DD-r²SCAN, which is r²SCAN with a share of 1/ε∞ = 0.247 of unscreened exact exchange; the middle-range hybrid HISS; or plain r²SCAN, whose gap is too narrow. The cell has 168 sites, on r²SCAN's lattice, with one mean-value k-point and smooth cutoffs centred on 510 eV (HSE06 and HISS) and 540 eV (DD-r²SCAN and r²SCAN). Each charge's start came from a search of many sites, shapes and spins in r²SCAN and HSE06, on an earlier build. HSE06 relaxed those starts. To find two states that a downhill path joins, one charge's structure is then given the other charge and relaxed. Each method relaxed both states at those spins, and followed each along the line through the minima, with closed shells kept unpolarised. Lower electronic states were searched for at both minima's structures, and not at the other points. The points take a looser SCF tolerance than the default, which moved a test's energy by under 0.2 meV. Where the carrier leaves its orbital on the defect, the difference of the two curves is extended as a straight line. Levels have Kumagai and Oba's correction (Phys. Rev. B 89, 195205), and count from that method's own band edges. The ions beyond the cell are added, as a second vibration that a point charge displaces, to the relaxation energies, Huang–Rhys factors, light, barriers and cross-sections. Cross-sections follow Alkauskas, Yan and Van de Walle (Phys. Rev. B 90, 075202), on each method's anharmonic curves. All take HSE06's electron–phonon coupling with the bands within 26 meV of the edge, uncorrected for the cell's charge, and a point charge's Sommerfeld factor at HSE06's harmonic mean mass. That analysis is by our own code. There is no spin–orbit coupling, dispersion term, vibrational entropy or narrowing of the gap by vibrations.", "lab_check": {"result": "This kind missed most of the marks that were set before it was compared with measurements. Only its levels passed. The figures are HSE06's, mostly for Si, Ge and GaN, and no gate oxide or silicon nitride was checked.", "levels": "Passed in HSE06 and DD-r²SCAN, and missed in the other two. 55 of 57 were found, and missed by 0.13 eV on average (10% of the gap), and by up to 0.67. DD-r²SCAN's missed by 0.13, HISS's by 0.18 and r²SCAN's by 0.28. Differences within a host missed by 0.14 eV, which is 90% of their mean size, though those over 0.2 eV had the right sign in 93% of pairs. The only three in oxides (Ga₂O₃ and ZnO) were all about 0.4 eV too shallow (34 to 71% of their depth). HSE06's gaps of GaN and AlN are 8% too narrow, and the other hybrids' 5 to 16% too wide. Oxides' gaps may be further off.", "relaxation_energies": "Missed. 20 were too large by 0.17 eV on average (53% of the measured mean), as an offset and not a factor, and the other hybrids' were larger still. In GaN about 0.07 eV of that comes from how the measured ones are defined. Changes within a host were good to 28%, and those over 0.1 eV had the right sign in 96% of pairs. Ten phonon energies were 37% too low, largely as they leave out the ions beyond the cell.", "light": "Missed. All 16 energies were too low, by 0.45 eV on average (17%; DD-r²SCAN's missed by 12% and HISS's by 11%) and by up to 1.3 in ZnO, though changes over 0.2 eV within a host all had the right sign. Ten widths in GaN were within 11% on average, but their order was unreliable.", "cross_sections": "Missed badly. 30 of 44 got a value. The 16 that release under three times their relaxation energy were off by a median factor of 10, and by up to 10⁵. The other 14 were off by a median factor of about 6,000, and by up to 10¹⁰ or more, nearly all too low, as were all 7 at attractive centres.", "barriers": "Missed. The cross-sections' own had a value for only 11, which missed by 0.02 eV on average, or as much as their size. Of the 16 classical barriers on the curves, 8 were under 0.1 eV, and the rest were 0.12 to 2.3 eV. So a high barrier or a small cross-section here doesn't show that the real capture is slow."}, "known_error": "A random sample, of 69 levels of 25 defects, was repeated in HSE06 in a cell about twice as large, at one k-point. In gaps over 2 eV the levels moved by 0.3% of the gap on average, the relaxation energies by 1.5% of their mean and the barriers by 5% of theirs. In narrower gaps those were 1.3%, 7% and 27%, the last mostly in a few cases. Cross-sections typically moved under twofold, but at worst by over 10⁵ (in Ge). By the later, fuller set of those repeats, about one in nine distances between the minima, and one in seven Huang–Rhys factors, moved by 10% or more. Searching 26 crossings in all coordinates changed their barriers by about 20% of their mean, and lowered 5 by over 0.1 eV. In a small cell, VASP's HSE06 repeated 172 sums of the two relaxation energies to 0.3% of their mean in the wider gaps, and to 0.5% in the narrower. In one more it ended in another electronic state, and was 55% higher. A barrier that rests on an extended curve is rough. Searching 61 defects again, with three times the random moves, found a lower state at 7 of their 183 stable charges (4%).", "definitions": "Q is the mass-weighted distance along the straight line from the higher charge's minimum (x = 0) to the lower's (x = 1). A charge's relaxation energy is its energy at the other's structure above its own minimum. Its phonon energy is from the cell's curvature along Q about that minimum, and its Huang–Rhys factor counts the phonons in its relaxation. A barrier on the curves is the least classical energy at which the two states meet, with the carrier at its band's edge. Tunnelling or a crossing off the line can make a real activation energy far lower, and a repulsive centre's field adds to it. Marcus's is (released − λ)²/4λ, for the mean relaxation energy λ, where the two are within twofold. A capture is inverted if it releases more than the final charge's relaxation energy. Light's energies are vertical ones, between the level and that band's edge. They're given where they lie in the gap and both charges keep the carrier on the defect, and don't show that it glows. A width is at half height, for a Gaussian. It takes one vibration along the line for all those in the cell, and so is narrower than they would give wherever soft and stiff ones both take part. A cross-section is for direct capture by many phonons alone, into one final structure, and is the coefficient over √(3kT/m), with the density-of-states mass. It leaves out capture through excited or hydrogen-like states, other vibrations, Auger capture and light, so a real one can be far larger. The carrier is taken to be in its band, though many oxides trap holes by themselves. A host's atom between the sites, with an empty site beside it, has sometimes just swung aside by about 1 Å, with its bonds whole. A small v is a vacancy.", "notes_with_values_in_HSE06_unless_they_name_another_method": ["Some of these results are doubtful; see the notes after them."], "band_gap_eV": {"HSE06": 3.02, "DD-r²SCAN": 4.08, "HISS": 4.04, "r²SCAN": 1.79}, "level_above_valence_band_eV": {"HSE06": 1.34, "DD-r²SCAN": 2.0, "HISS": 1.89, "r²SCAN": 0.69}, "distance_between_the_minima_u½Å": {"HSE06": 3.33, "DD-r²SCAN": 3.6, "HISS": 3.72, "r²SCAN": 1.44}, "longest_move_of_an_atom_Å": {"HSE06": 0.19, "DD-r²SCAN": 0.22, "HISS": 0.23, "r²SCAN": 0.11}, "part_of_each_relaxation_energy_from_ions_beyond_the_cell_eV": 0.26, "states": [{"charge": -1, "net_spin_μB": 1, "structure_in_HSE06": "One N lies on a 4-fold site of O, with 1 Ga at 1.92 Å and 2 Zn at 1.96 to 2.44 Å. A 5-fold site of Ga is empty, 2.12 Å from the N.", "relaxation_energy_eV": {"HSE06": 0.79, "DD-r²SCAN": 1.03, "HISS": 1.17, "r²SCAN": 0.42}, "phonon_energy_meV": {"HSE06": 22, "DD-r²SCAN": 23, "HISS": 24, "r²SCAN": 26}, "Huang_Rhys_factor": {"HSE06": 28.0, "DD-r²SCAN": 37.0, "HISS": 42.0, "r²SCAN": 9.9}}, {"charge": -2, "net_spin_μB": 2, "structure_in_HSE06": "One N lies on a 4-fold site of O, with 1 Ga at 1.93 Å and 2 Zn at 1.97 to 2.40 Å. A 5-fold site of Ga is empty, 2.12 Å from the N.", "relaxation_energy_eV": {"HSE06": 1.16, "DD-r²SCAN": 1.33, "HISS": 1.42, "r²SCAN": 0.47}, "phonon_energy_meV": {"HSE06": 28, "DD-r²SCAN": 29, "HISS": 29, "r²SCAN": 29}, "Huang_Rhys_factor": {"HSE06": 36.0, "DD-r²SCAN": 41.0, "HISS": 43.0, "r²SCAN": 11.0}}], "electron_capture": {"reaction": "N_O–v_Ga(-1) + e⁻ → N_O–v_Ga(-2)", "centre": "repulsive", "energy_released_eV": {"HSE06": 1.67, "DD-r²SCAN": 2.08, "HISS": 2.15, "r²SCAN": 1.1}, "barrier_on_the_curves_eV": {"HSE06": 0.05, "HISS": 0.09}, "Marcus's_barrier_eV": {"HSE06": 0.13, "DD-r²SCAN": 0.17, "HISS": 0.14, "r²SCAN": 0.25}, "emitted_light_eV": {"HSE06": 0.51, "DD-r²SCAN": 0.75, "HISS": 0.73, "r²SCAN": 0.64}, "its_width_at_0_K_eV": {"DD-r²SCAN": 0.5, "HISS": 0.51, "r²SCAN": 0.37}, "absorbed_light_that_frees_the_carrier_eV": {"HSE06": 2.46, "DD-r²SCAN": 3.11, "HISS": 3.32, "r²SCAN": 1.53}, "direct_multiphonon_cross_section_at_300_K_cm²": {"HSE06": 3.2e-19, "DD-r²SCAN": 1.1e-19, "HISS": 1.2e-19, "r²SCAN": 1.9e-20}, "its_range_among_the_hybrids_in_decades": 0.5, "in_HSE06": {"coupling_eV_per_u½Å": 0.0077, "coupling_taken_at": "N_O–v_Ga(-1)", "Sommerfeld_factor_at_300_K": 0.041, "coefficient_at_300_K_cm³_per_s": 7.6e-12, "cross_section_cm²": {"150 K": 5.9e-20, "450 K": 6.9e-19}, "its_activation_energy_near_300_K_eV": 0.06}}, "hole_capture": {"reaction": "N_O–v_Ga(-2) + h⁺ → N_O–v_Ga(-1)", "centre": "attractive", "energy_released_eV": {"HSE06": 1.34, "DD-r²SCAN": 2.0, "HISS": 1.89, "r²SCAN": 0.69}, "barrier_rests_on_an_extended_curve_in": "HSE06, DD-r²SCAN, HISS and r²SCAN", "barrier_on_the_curves_eV": {"DD-r²SCAN": "0.3 to 0.4, by where the extension begins", "r²SCAN": 0.05}, "Marcus's_barrier_eV": {"HSE06": 0.04, "DD-r²SCAN": 0.14, "HISS": 0.07, "r²SCAN": 0.03}, "emitted_light_eV": {"HSE06": 0.56, "DD-r²SCAN": 0.97, "HISS": 0.73, "r²SCAN": 0.26}, "its_width_at_0_K_eV": {"DD-r²SCAN": 0.39, "HISS": 0.42}, "absorbed_light_that_frees_the_carrier_eV": {"HSE06": 2.51, "DD-r²SCAN": 3.33, "HISS": 3.31, "r²SCAN": 1.15}, "doubts_on_the_cross_section": "With the coupling at N_O–v_Ga(-2) instead, HSE06 gives 4.8e-15 cm², though that coupling may be another orbital's. A value over 2.1e-14 cm² passes what s-wave scattering allows at 300 K, so it only shows that the capture is very fast.", "direct_multiphonon_cross_section_at_300_K_cm²": {"HSE06": 9.3e-14, "HISS": 1.1e-14, "r²SCAN": 9.4e-14}, "its_range_among_the_hybrids_in_decades": 0.9, "in_HSE06": {"coupling_eV_per_u½Å": 0.024, "coupling_taken_at": "N_O–v_Ga(-1)", "Sommerfeld_factor_at_300_K": 35.0, "coefficient_at_300_K_cm³_per_s": 7.6e-07, "cross_section_cm²": {"150 K": 1e-13, "450 K": 9.9e-14}, "its_activation_energy_near_300_K_eV": 0.0}}, "agreement_between_methods": {"the_level_lies": {"in the gap's lower half": "HSE06, DD-r²SCAN, HISS and r²SCAN"}, "the_lower_barrier_on_the_curves_is": {"neither, within 0.05 eV or both too high": "HSE06", "the electron's": "HISS", "the hole's": "r²SCAN"}, "the_electron's_capture_is": {"inverted": "HSE06, DD-r²SCAN, HISS and r²SCAN"}, "the_hole's_capture_is": {"inverted": "HSE06, DD-r²SCAN, HISS and r²SCAN"}, "range_of_λ_among_the_hybrids_as_percent_of_its_mean": 28}, "atoms_in_HSE06": {"orbital_that_takes_the_carrier": "By Löwdin's projections at x = 0.5 and one k-point, which can make like atoms differ, it has 63% on O2 (mostly p) and 10% on O7 (mostly p), and 3% on the half of the atoms that is furthest from the defect.", "bonds_and_near_distances_that_change_most_Å_from_-1_to_-2": ["Zn3–O2 2.299 → 2.008", "O2–O1 3.161 → 3.306", "Zn3–O9 1.992 → 2.119", "O4–O1 4.574 → 4.700", "Zn4–O2 1.983 → 1.881", "Ga2–O7 2.177 → 2.273", "Ga2–O2 1.885 → 1.794", "O4–N1 3.098 → 3.177", "Zn3–O8 2.013 → 2.079"], "shortest_distances_between_a_vacancy's_neighbours_Å": ["O–O 2.88 → 2.93 (2.61 in the perfect crystal)", "O–N 3.09 → 3.10 (2.85 in the perfect crystal)", "O–O 3.07 → 3.14 (2.72 in the perfect crystal)", "O–N 3.10 → 3.18 (2.72 in the perfect crystal)", "O–O 3.16 → 3.31 (2.85 in the perfect crystal)", "O–O 3.34 → 3.34 (2.91 in the perfect crystal)"], "columns": "atom | place at x = 0, in Å from the defect's middle | move to x = 1, in Å | moments at x = 0 and 1, in μB | Bader charges likewise", "nearest_atoms": ["N1 | -0.01 1.06 0.08 | 0.00 0.00 0.02 | 1.56 1.55 | -0.67 -0.68", "Ga1 | -1.76 1.83 -0.14 | 0.00 0.00 0.00 | 0.06 0.06 | 1.93 1.93", "Zn1 | 1.79 1.79 -0.17 | 0.01 -0.01 0.01 | 0.08 0.08 | 1.33 1.33", "O1 | 0.06 -1.03 -2.20 | -0.03 0.02 0.00 | 0.00 0.02 | -1.26 -1.26", "O2 | 1.81 -2.16 0.18 | 0.07 0.00 0.10 | -0.77 0.00 | -0.80 -1.31", "O3 | -1.80 -2.08 0.37 | 0.01 0.01 0.02 | 0.00 0.00 | -1.30 -1.30", "Zn2 | 0.04 0.87 2.52 | 0.01 0.00 -0.02 | 0.05 0.05 | 1.35 1.34", "O4 | -0.02 -1.03 2.37 | -0.03 -0.01 0.12 | 0.03 0.04 | -1.31 -1.32", "O5 | -1.66 1.79 2.09 | 0.00 0.01 0.00 | 0.04 0.05 | -1.33 -1.33", "O6 | -1.66 1.81 -2.06 | 0.01 0.00 0.01 | 0.02 0.02 | -1.33 -1.34", "Zn3 | 1.65 -1.95 2.46 | 0.00 -0.03 -0.19 | -0.03 0.00 | 1.36 1.37", "Zn4 | 3.39 -1.02 -0.17 | -0.06 -0.04 0.01 | -0.02 0.00 | 1.36 1.35", "Ga2 | 1.67 -4.01 -0.13 | 0.02 0.11 0.05 | -0.01 0.00 | 1.99 1.97", "O7 | 1.65 -3.89 2.04 | -0.02 -0.12 0.14 | -0.08 0.00 | -1.30 -1.35", "O8 | 3.40 -1.00 2.19 | 0.06 0.04 0.09 | -0.02 0.00 | -1.33 -1.35", "O9 | 1.75 -1.99 4.45 | 0.02 -0.01 -0.07 | 0.00 0.00 | -1.31 -1.30", "In1 | 0.02 -1.04 5.32 | 0.01 -0.01 -0.13 | 0.00 0.00 | 1.98 1.98"]}, "curves_in_HSE06": {"columns": "x | Q in u½Å | the cell's energy in eV above its own minimum, of N_O–v_Ga(-1) | of N_O–v_Ga(-2). Brackets mark a point that the curve leaves out, as one charge's electrons are changing their state there or before it, and a dash one that wasn't obtained.", "points": ["-1.94 | -6.46 | 2.609 | (4.916)", "-1.44 | -4.79 | 1.407 | (3.638)", "-0.95 | -3.17 | 0.606 | (2.760)", "-0.47 | -1.58 | 0.148 | 1.849", "0.00 | 0.00 | 0.000 | 0.903", "0.25 | 0.83 | 0.039 | 0.525", "0.50 | 1.67 | 0.153 | 0.242", "0.75 | 2.50 | 0.327 | 0.063", "1.00 | 3.33 | (0.525) | 0.000", "1.38 | 4.59 | (0.839) | 0.159", "1.72 | 5.74 | – | 0.628", "2.05 | 6.83 | – | 1.434", "2.37 | 7.88 | – | 2.645"]}, "host_crystal": {"primitive_cell_Å": ["6.6346 0.0248 0.0275", "-1.6479 2.8543 0.0000", "1.6985 0.9806 8.6074"], "supercell_matrix": [[-2, -3, 1], [0, 3, -1], [-1, -3, -1]], "nearest_image_Å": 13.2, "means_over_directions_in_r²SCAN": {"optical_permittivity": 4.05, "static_permittivity": 11.9, "mean_longitudinal_optical_phonon_meV": 70}, "masses_of_one_band_and_valley_in_HSE06": {"electron": {"density_of_states": 0.25, "harmonic_mean": 0.25}, "hole": {"density_of_states": 2.1, "harmonic_mean": 1.7}}}, "notes_on_the_results": {"notes_with_values_in_HSE06_unless_they_name_another_method": ["This N_O–v_Ga(-1) lies 1.60 eV above the lowest that was found at that charge, and so is metastable. The level between the two charges' lowest states is at 2.94 eV from the valence band's edge.", "N_O–v_Ga(-1) is never the lowest charge (a negative U), by at least 0.32 eV: 0 and -3 are equal at 2.85 eV from the valence band's edge.", "N_O–v_Ga(-1) has opposed moments, and may be a broken-symmetry stand-in for its true spin state.", "N_O–v_Ga(-2) is never the lowest charge (a negative U), by at least 0.41 eV: 0 and -3 are equal at 2.85 eV from the valence band's edge.", "In HSE06 N_O–v_Ga(-2) changes its electronic state on the way to the conduction band, probably as its remaining hole hops to the carrier's atom. Its curve is extended from before that change.", "In HSE06 the carrier changes its orbital on the defect between the minima. The curves keep to one orbital, so barriers beyond that change are less sure."]}, "run_times": ["HSE06 relaxation and search for lower electronic states in our DFT code, 4 runs (167 atoms): 27 to 48 s each on one H100.", "HSE06 in our DFT code: both charges' relaxations, the points of both curves, and the searches for lower electronic states (167 atoms): 320 s on one H100.", "HSE06 relaxation of the perfect supercell, and band edges in the primitive cell, in our DFT code (168 atoms): 20 s on one H200.", "HSE06 electron–phonon couplings with the band edges in our DFT code (167 atoms): 227 s on one H100.", "DD-r²SCAN in our DFT code: both charges' relaxations, the points of both curves, and the searches for lower electronic states (167 atoms): 559 s on one H100.", "DD-r²SCAN relaxation of the perfect supercell, and band edges in the primitive cell, in our DFT code (168 atoms): 27 s on one H200.", "HISS in our DFT code: both charges' relaxations, the points of both curves, and the searches for lower electronic states (167 atoms): 524 s on one H100.", "HISS relaxation of the perfect supercell, and band edges in the primitive cell, in our DFT code (168 atoms): 41 s on one H200.", "r²SCAN in our DFT code: both charges' relaxations, the points of both curves, and the searches for lower electronic states (167 atoms): 1,850 s on 32 vCPUs (Intel Xeon 6975P-C).", "r²SCAN relaxation of the perfect supercell, and band edges in the primitive cell, in our DFT code (168 atoms): 18 s on 32 vCPUs (AMD EPYC)."]}